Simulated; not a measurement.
{"material": "amorphous Sn₆₀Ga₃₁W₉ oxide", "nominal_atomic_percent": {"Ga": 10.56, "O": 65.93, "Sn": 20.44, "W": 3.07}, "how_its_cells_were_made": "The learned potential PET-MAD-S 1.6 cooled 6 melts of about 98 atoms (starting temperature 3200 to 4000 K) at 71 to 88 K/ps, with its pressure corrected to DFT's, to 45% of their starting temperature, and then to 300 K in a few ps. VASP, in r²SCAN+rVV10 without spin, then relaxed each glass's atoms and volume at 0 K. Springs kept the hot anions from pairing. So fast a quench leaves more disorder than a real glass has, and the composition may really crystallise or unmix.", "cell": "Number 6 of 6. One cell's values scatter about the glass's.", "atoms_in_the_cell": {"Ga": 10, "O": 64, "Sn": 20, "W": 3}, "structure": {"method": "A learned potential's quench, last relaxed in r²SCAN+rVV10 by our DFT code.", "cubic_cell_side_angstrom": 10.641, "positions_angstrom": {"Ga": [[10.42, 1.44, 1.02], [6.16, 2.95, 9.9], [6.15, 6.16, 8.97], [0.4, 3.75, 9.86], [1.17, 8.54, 6.27], [9.2, 8.66, 8.17], [2.85, 1.58, 10.62], [2.64, 6.41, 0.56], [1.6, 5.25, 6.53], [6.78, 9.88, 5.87]], "O": [[3.22, 9.33, 7.83], [5.56, 8.31, 5.59], [2.16, 3.35, 10.14], [3.08, 7.64, 3.59], [1.2, 2.59, 4.04], [3.48, 0.93, 3.39], [0.2, 9.47, 7.53], [10.38, 3.64, 1.11], [4.1, 3.35, 3.94], [7.7, 9.72, 4.16], [4.3, 2.24, 9.09], [10.39, 5.1, 6.12], [2.19, 0.73, 9.04], [7.45, 4.84, 5.67], [8.5, 6.97, 4.6], [2.07, 9.91, 5.27], [5.16, 0.18, 6.21], [5.05, 7.64, 8.79], [0.06, 10.5, 10.6], [2.41, 5.28, 4.83], [9.38, 8.18, 10.11], [8.78, 3.74, 7.73], [6.41, 1.45, 0.38], [4.81, 9.51, 2.88], [8.77, 10.46, 8.63], [6.23, 1.36, 3.49], [8.0, 4.2, 2.86], [6.95, 2.05, 8.47], [10.12, 0.02, 4.52], [6.95, 6.83, 10.47], [5.47, 6.02, 4.1], [7.09, 9.5, 0.29], [1.18, 9.66, 2.36], [8.87, 2.82, 4.94], [4.07, 2.46, 1.27], [2.99, 5.9, 9.52], [2.6, 5.02, 2.07], [0.47, 7.78, 4.64], [7.69, 6.15, 7.94], [5.28, 10.27, 8.94], [10.48, 5.2, 3.23], [8.93, 6.27, 1.31], [7.56, 3.93, 0.17], [4.24, 7.42, 0.96], [3.02, 1.61, 6.19], [3.81, 10.55, 0.57], [1.07, 6.94, 1.47], [5.42, 4.54, 9.33], [10.18, 2.13, 9.79], [9.39, 8.68, 1.99], [9.74, 5.2, 9.77], [2.11, 8.3, 10.24], [2.26, 7.11, 6.73], [0.79, 4.7, 8.2], [6.93, 7.74, 2.34], [5.55, 3.1, 6.07], [0.21, 1.66, 7.0], [9.99, 7.1, 7.54], [7.64, 0.92, 5.92], [1.57, 1.7, 1.4], [7.74, 8.61, 6.9], [8.96, 1.34, 2.08], [3.18, 4.3, 6.96], [5.19, 6.02, 6.79]], "Sn": [[2.79, 9.64, 3.37], [9.11, 4.83, 4.54], [9.44, 8.71, 3.99], [3.97, 8.92, 9.99], [4.69, 1.65, 4.91], [3.47, 4.13, 8.89], [8.39, 1.09, 3.95], [7.08, 0.29, 9.49], [0.48, 8.74, 0.72], [2.56, 3.02, 2.62], [1.48, 6.28, 3.36], [3.84, 0.65, 7.78], [5.13, 0.79, 1.88], [0.16, 0.58, 8.65], [1.09, 1.15, 5.35], [5.01, 7.49, 2.84], [7.01, 6.81, 5.96], [4.14, 7.79, 6.98], [4.41, 4.76, 5.31], [7.5, 2.81, 6.56]], "W": [[7.92, 7.94, 0.81], [8.8, 4.51, 1.31], [9.57, 5.36, 7.96]]}}, "density": {"method": "The volume that VASP's r²SCAN+rVV10 gave after the learned potential's quench.", "known_error": "It was 4% from the measured density (root mean square) in 45 oxide glasses and dense films.", "g_per_cm3": 6.4}, "thermal_conductivity": {"method": "Calculated by the harmonic theory of Allen and Feldman, in r²SCAN+rVV10 without spin, by our plane-wave PAW DFT code. That relaxed the cell's atoms again at its volume, to 0.003 eV/Å, and found its force constants by perturbation theory, at 500 eV and Γ. They were interpolated to 4×4×4 wavevectors, with the long-ranged forces of the Born charges. A mode's diffusivity sums its couplings to the others by the heat flux, and we gave that sum's delta function a Gaussian's standard deviation of 1.2 meV, which is four spacings of the lower half of the modes. The modes have Bose–Einstein statistics, and the structure is frozen at every temperature. Anharmonicity, the long free paths of sound waves, any electrons' heat and a film's interfaces are left out.", "known_error": "It usually reads low, and it failed its check on films. For about 55 bulk oxide glasses at room temperature, it gave a median 0.8 of the measured value, and 0.65 to 1.1 for eight in ten. About a quarter of those were measured as diffusivities, which we multiplied by our own heat capacities. For 19 oxide and nitride films the median was 0.8 too, but that range was 0.5 to 1.6, and it predicted the changes between one laboratory's films no better than assuming none. In–Zn and In–Ga–Zn oxides read 0.45 to 0.75, and no oxide of Hf or Zr could be checked. Other temperatures are nearly unchecked, and the cold values can be much lower still, as Si₃N₄'s was at 100 K.", "at_300_k_w_per_m_k": 0.795, "along_x_y_and_z_at_300_k_w_per_m_k": [0.724, 0.877, 0.784], "by_temperature_w_per_m_k": {"100 K": 0.422, "150 K": 0.567, "200 K": 0.67, "250 K": 0.743, "300 K": 0.795, "400 K": 0.86, "500 K": 0.896, "600 K": 0.918}}, "dielectric_response": {"method": "Perturbation theory in r²SCAN+rVV10 by our DFT code, on a shifted 2×2×2 mesh, with the ions' part from the harmonic modes at Γ. One soft mode can dominate that part in a cell.", "known_error": "These weren't themselves checked against measurements. In 356 oxide cells both constants were a median 2% above those of a method in VASP, whose static constant erred by about 25% against measured oxides. That one was 1.6 to 1.8 times too high for five of nine films with much La or Zr, and only 0.4 to 0.6 of the four highest measured constants, those of Nb₂O₅, SrTa₂O₆, LaLuO₃ and a bismuth borate.", "electronic_dielectric_constant": 4.21, "static_dielectric_constant": 14.2, "mean_born_charges_e": {"Ga": 3.23, "O": -2.09, "Sn": 4.16, "W": 6.14}}, "run_times": ["r²SCAN+rVV10 relaxation, perturbation theory with a field and Allen–Feldman sums in our DFT code (97 atoms): 616 s on 16 vCPUs (AMD EPYC)."]}